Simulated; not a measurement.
{"formula": "C9H7AgN2", "space_group": "P2_1", "property": "point defect", "of": {"defect": "H vacancy", "site": ["H", "2a", 0.4538, 0.3408, 0.7803]}, "method": {"name": "r²SCAN+rVV10 supercell at one k-point, searched from several starting structures in PBEsol, corrected for its size, and set against HSE06's band edges", "program": "VASP 6.6.1, with our DFT code for the band edges and the permittivity, and pydefect 0.10.1 for the correction"}, "notes": ["The remaining notes are on the crystal's structure and ground state.", "The gap in r²SCAN+rVV10 is typically 20 to 30% too narrow, by our tests."], "caution": "Some of these results are doubtful; see the notes after them.", "values": {"host_band_gap_eV": 3.77, "stable_charges": [0, -1], "transition_levels": [{"charges": "0/-1", "above_valence_band_eV": 2.87, "below_conduction_band_eV": 0.9}], "formation_energy_with_fermi_level_at_valence_band_top_eV": {"0": 2.29, "-1": 5.16}, "formation_energy_with_fermi_level_in_mid_gap_eV": 2.29, "growth_for_these_energies": {"chemical_potentials_from_elements_at_0_K_eV": {"H": -0.32}, "in_equilibrium_with": ["the phases into which the crystal would decompose, in its place", "elemental C", "solid CH₄ from the Materials Project", "solid NH₃ from the Materials Project"]}, "unpaired_electrons": {"0": 1, "-1": 0}, "capture_of_a_carrier": {"charge_before": -1, "captures": "hole", "zero_phonon_line_eV": 2.87, "relaxation_energy_eV": 0.52, "mean_phonon_energy_meV": 109, "huang_rhys_factor": null, "classical_barrier_to_nonradiative_capture_eV": 2.63, "emission_peak_if_radiative_eV": 2.35, "emission_width_at_300_K_eV": 0.57}}, "structure": {"cell": {"a": 9.782, "b": 6.649, "c": 12.36, "beta": 102.23}, "sites": [["Ag", "2a", 0.0096, -0.0092, 0.3781], ["Ag", "2a", 0.0511, 0.0185, 0.8836], ["C", "2a", 0.013, 0.0152, 0.1258], ["C", "2a", 0.0429, 0.0083, 0.6285], ["C", "2a", 0.1378, 0.543, 0.9105], ["C", "2a", 0.1615, 0.4717, 0.3329], ["C", "2a", 0.1748, 0.4457, 0.445], ["C", "2a", 0.1925, 0.0442, 0.6396], ["C", "2a", 0.2141, 0.6477, 0.8444], ["C", "2a", 0.2097, 0.4721, 0.0135], ["C", "2a", 0.2205, 0.9902, 0.2301], ["C", "2a", 0.2327, 0.9841, 0.1214], ["C", "2a", 0.2621, 0.1852, 0.7159], ["C", "2a", 0.2685, 0.942, 0.5725], ["C", "2a", 0.3563, 0.6834, 0.8811], ["C", "2a", 0.3511, 0.5107, 0.0507], ["C", "2a", 0.4024, 0.2287, 0.7219], ["C", "2a", 0.409, 0.9852, 0.5789], ["C", "2a", 0.4255, 0.6172, 0.9852], ["C", "2a", 0.476, 0.1305, 0.6526], ["N", "2a", 0.0244, 0.5118, 0.2871], ["N", "2a", 0.0454, 0.4695, 0.4689], ["N", "2a", 0.082, 0.01, 0.2323], ["N", "2a", 0.1019, 0.0004, 0.056], ["H", "2a", 0.1612, 0.7026, 0.7637], ["H", "2a", 0.155, 0.3825, 0.0642], ["H", "2a", 0.2049, 0.2647, 0.7689], ["H", "2a", 0.2177, 0.8254, 0.5166], ["H", "2a", 0.2384, 0.4582, 0.2825], ["H", "2a", 0.2657, 0.4117, 0.5086], ["H", "2a", 0.3, 0.9835, 0.3053], ["H", "2a", 0.3243, 0.9696, 0.0865], ["H", "2a", 0.4117, 0.7657, 0.8279], ["H", "2a", 0.4036, 0.4568, 0.1315], ["H", "2a", 0.4538, 0.3408, 0.7803], ["H", "2a", 0.4148, 0.6656, 0.343], ["H", "2a", 0.4667, 0.904, 0.5267], ["H", "2a", 0.4642, 0.1489, -0.0152]], "relaxed_in": "r²SCAN+rVV10", "starting_structure": "a measured one from the Crystallography Open Database"}, "ground_state": {"method": "r²SCAN+rVV10", "program": "our DFT code", "energy_above_hull_meV_per_atom": 214, "magnetic_order": "none"}, "notes_on_the_results": {"notes": ["Charges from +3 to −1 were calculated, in a supercell of 152 atoms whose images lie 11.8 Å apart. There, at one mean-value k-point, away from Γ, VASP relaxed ten defect structures with PBEsol, and then, with r²SCAN+rVV10, the best at each charge that the defect held. A relaxation stops, often at its first step in the second functional, once it is predicted to gain under 4 meV more in the first or 8 meV in the second, and that gain is counted. One that runs out of steps may have up to 50 meV left. The size correction (after Kumagai and Oba) uses a static permittivity of 3.1 to 3.8 by axis. Of two sites it is on the one that is lowest at a charge of +1, by 0.24 eV in PBEsol. Its other charges were started only there, and on another site its levels may differ. Of the 14 sites that H has, only three were calculated.", "Aligned by the mean electrostatic potential, HSE06's valence-band top lies 0.34 eV below r²SCAN+rVV10's, and its conduction-band bottom 0.35 eV above r²SCAN+rVV10's, whose gap is 3.09 eV with the supercell's settings. Unless it is said below, a deep level stays put while those edges move, so its depth changes by that edge's shift.", "At a charge of 0, with one unpaired electron and 71% of the atoms' spin on one C, its nearest C (at first 1.08 Å away) moves about 0.05 Å outwards. At a charge of −1, its nearest C (at first 1.08 Å away) moves about 0.1 Å inwards.", "By these energies the crystal can't form from H₂ and N₂ at 1000 K and 1 bar (−0.71 eV for H and −1.03 eV for N), so, of the growths that its competing phases allow, the one that needs the least of those gases is taken, whether or not it is the best. These energies put the crystal 214 meV per atom above its competing phases of other formulas, so it is taken as level with them, which narrows the chemical potentials' range or fixes them.", "At a charge of −1 the defect can capture a hole from the valence-band top, which frees 2.87 eV. The atoms then move, by 2.7 amu^½ Å in mass-weighted distance, and give 0.52 eV to phonons, so the emission peaks at 2.35 eV. Of that relaxation, 0.04 eV is the correction for the cell's size, mostly for the ions' polarisation beyond it. The motion and its forces are only those within the cell. By the forces that set off that motion, the phonons' mean energy is 109 meV, and so the Huang–Rhys factor is 4.8. That makes the band 0.56 eV wide at half its height in the cold, and 0.57 eV at 300 K. The two states' parabolas cross 2.6 eV up, which is the classical barrier to capture without light. Any error in HSE06's gap passes into these energies. Stiff modes rule the phonons' mean energy, and far softer ones the atoms' motion, so that Huang–Rhys factor can't be trusted. In our tests in GaN, this method's emission peaks were 0.15 to 0.9 eV too low.", "It didn't settle on every site, so a lower one may have been missed.", "These numbers aren't settled, and are only for information. With the Fermi level at the valence-band top, the formation energy came out at 2.90 eV at a charge of +1.", "No growth is in equilibrium with so unstable a crystal. Its own atoms' chemical potentials are on average 0.21 eV higher than those that are used, and one element's may be many times that, which would shift the formation energies, but not the levels.", "HSE06 often makes so wide a gap too narrow, by a few tenths of an eV or, in the widest, by over 2 eV, so levels may lie further from one edge or both than is given, and one just inside the true gap may be missed. The edges' error also passes into the formation energies of charged states, and of those with a shallow or localised carrier.", "The remaining notes are on the crystal's structure and ground state.", "Its volume ends 9% smaller than in the measured structure from which it began. The calculation leaves out thermal and zero-point expansion."], "on_the_method": {"known_error": "This sort of defect wasn't checked systematically, but donors' levels deeper than 0.1 eV were 0.4 eV from measured ones on average, and anion vacancies' 0.6 eV; formation energies were 0.5 eV off for Schottky and Frenkel pairs, nearly all in halides, and a like calculation of neutral oxygen vacancies was 0.8 eV off."}}, "run_times": {"this_property": ["Our DFT code, r²SCAN single point, 2 runs (76 atoms): 14 s (18 k-points) and 25 s (48 k-points) on 16 vCPUs (AMD EPYC).", "Our DFT code, r²SCAN single point with band energies, 4 runs (76 atoms): from 16 s (30 k-points, bands at 4 k-points) to 39 s (18 k-points, bands at 38 k-points) on 16 vCPUs (AMD EPYC), summing to 1.9 min.", "Our DFT code, HSE06 single point with band energies (76 atoms, 8 k-points, bands at 2 k-points): 4.2 min on 32 vCPUs (AMD EPYC).", "Our DFT code, r²SCAN DFPT Γ-point phonons, permittivity and Born charges with their ground state (76 atoms, 18 k-points, further k-points of its own for the field's response): 7.0 min on 16 vCPUs (AMD EPYC).", "pydefect, finite-size charge corrections, 9 runs: 2 to 4 s each on 4 vCPUs (AMD EPYC), summing to 27 s.", "Its runs, timed or not, include those on the perfect crystal, and any on an element, but not those behind its hull of competing phases."]}}